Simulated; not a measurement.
{"formula": "ZrGeTe4", "space_group": "Cmc2_1", "property": "lattice thermal conductivity", "of": {"temperature_K": 600}, "method": {"name": "the phonons' Boltzmann equation with three-phonon, four-phonon and isotope scattering, and wave-like tunnelling between branches, on forces from r²SCAN+rVV10", "program": "The DFT code, phono3py 4.13 and FourPhonon 1.3, with our own scripts for the force constants", "known_error": "In our test of r²SCAN+rVV10 near 300 K on 14 crystals of layers or chains, and none of molecules, it was typically a factor of 1.4 from the measured value, and mostly too high."}, "notes": ["The conductivity is a mean over directions, for the perfect lattice as it is at 0 K, whether or not that survives to this temperature.", "The force constants were fitted to the forces in 118 randomly displaced supercells, with Born charges found by perturbation theory with r²SCAN.", "Across weak bonds the value is the least sure: in three layered crystals, other random supercells moved it by 11 to 24%, and the ratio of the best direction to the worst by up to 37%.", "The strongest bonds set the cubic forces' share, which says little of a loosely held atom.", "The carriers' medians are weighted by the heat that each mode carries, and that of the free path needn't be the product of the other two. These medians follow whichever modes still carry the heat, so more scattering can raise them.", "The carriers' speed along a direction is only its part that way, and the figures that name no direction are of the mean.", "Branches are counted from the lowest at each wavevector.", "The phonons' mesh has 850 wavevectors, and a listed mode's share of the heat is that of all its equivalent wavevectors together. The modes nearest Γ also stand for the longer waves that the mesh misses, so their shares, and those of the lowest frequencies, depend on the mesh.", "Tunnelling between branches is in the conductivity, and is left out of the shares of the heat and of the medians.", "The grains' walls are taken to scatter every phonon. The values by axis within one grain have the bulk crystal's tunnelling.", "An element's sites are numbered in the order in which the structure lists them.", "Wavevectors q are in the reciprocal axes of the conventional cell. After ≡ comes the shortest equivalent one.", "The values leave out spin–orbit coupling."], "caution": "The crystal's structure or ground state is in some doubt; see the notes after the results.", "values": {"conductivity_W_per_m_K": 1.8, "conductivity_by_axis_W_per_m_K": {"a": 3.6, "b": 0.52, "c": 1.3}, "isotopically_pure_conductivity_W_per_m_K": 1.8, "conductivity_in_100_nm_grains_W_per_m_K": 1.3, "conductivity_by_axis_within_one_100_nm_grain_W_per_m_K": {"a": 2.8, "b": 0.32, "c": 0.95}, "frequency_below_which_heat_is_carried_in_100_nm_grains_cm-1": {"50%": 40, "90%": 78}, "percent_of_heat_by_the_lowest_three_branches_in_100_nm_grains": 60, "lattice_thermal_diffusivity_mm2_per_s": 1.3, "isochoric_heat_capacity_MJ_per_m3_K": 1.37, "heat_carriers": {"median_free_path_nm": 24, "median_speed_km_per_s": 1.6, "median_lifetime_ps": 14, "percent_of_heat_capacity_that_carries_half_the_heat": 1.7}, "heat_carriers_along_the_best_direction": {"median_speed_km_per_s": 1.4, "median_lifetime_ps": 13, "percent_of_heat_capacity_that_carries_half_the_heat": 1.8}, "heat_carriers_along_the_worst_direction": {"median_speed_km_per_s": 1.1, "median_lifetime_ps": 36, "percent_of_heat_capacity_that_carries_half_the_heat": 0.12}, "frequency_below_which_heat_is_carried_cm-1": {"50%": 36, "90%": 71}, "percent_of_heat_by_frequency_cm-1": {"0 to 10": 6, "10 to 20": 17, "20 to 30": 19, "30 to 40": 18, "40 to 50": 13, "50 to 60": 9, "60 to 70": 8, "70 to 80": 4, "80 to 90": 3, "over 90": 4}, "percent_of_heat_by_branch": {"1": 21, "2": 22, "3": 25, "4": 6, "5": 7, "6": 5, "7 to 36": 13}, "modes_that_carry_the_most_heat": [{"branch": 3, "at": "q = (1/17, 0, 0)", "equivalent_wavevectors": 2, "frequency_cm-1": 18, "speed_km_per_s": 3.7, "lifetime_ps": 54, "percent_of_heat": 2.2}, {"branch": 3, "at": "q = (1/17, 1/5, 0)", "equivalent_wavevectors": 4, "frequency_cm-1": 20, "speed_km_per_s": 3.4, "lifetime_ps": 38, "percent_of_heat": 2.1}, {"branch": 3, "at": "q = (1/17, 1/5, 1/5)", "equivalent_wavevectors": 8, "frequency_cm-1": 27, "speed_km_per_s": 2.9, "lifetime_ps": 21, "percent_of_heat": 1.7}, {"branch": 3, "at": "q = (0, 1/5, 0)", "equivalent_wavevectors": 2, "frequency_cm-1": 9, "speed_km_per_s": 2.1, "lifetime_ps": 150, "percent_of_heat": 1.5}, {"branch": 3, "at": "q = (1/17, 0, 1/5)", "equivalent_wavevectors": 4, "frequency_cm-1": 25, "speed_km_per_s": 3.1, "lifetime_ps": 28, "percent_of_heat": 1.5}, {"branch": 2, "at": "q = (1/17, 0, 0)", "equivalent_wavevectors": 2, "frequency_cm-1": 9, "speed_km_per_s": 1.9, "lifetime_ps": 150, "percent_of_heat": 1.5}, {"branch": 2, "at": "q = (0, 0, 1/5)", "equivalent_wavevectors": 2, "frequency_cm-1": 11, "speed_km_per_s": 1.8, "lifetime_ps": 120, "percent_of_heat": 1.5}, {"branch": 3, "at": "q = (2/17, 1/5, 1/5)", "equivalent_wavevectors": 8, "frequency_cm-1": 40, "speed_km_per_s": 3.0, "lifetime_ps": 17, "percent_of_heat": 1.2}], "heat_capacity_weighted_anharmonic_linewidth_percent_of_frequency": 3.0, "cubic_forces_at_classical_thermal_displacements_percent_of_harmonic": 26, "four_phonon_percent_of_heat_carrying_phonons_scattering": 10, "tunnelling_percent_of_conductivity": 4}, "structure": {"cell": {"a": 4.007, "b": 16.194, "c": 11.078}, "sites": [["Zr", "4a", 0, 0.1529, 0], ["Ge", "4a", 0, 0.2716, 0.1911], ["Te", "4a", 0, 0.1208, 0.7264], ["Te", "4a", 0, 0.2217, 0.4233], ["Te", "4a", 0, 0.3994, 0.6859], ["Te", "4a", 0, 0.4815, 0.4698]], "relaxed_in": "r²SCAN+rVV10", "starting_structure": "a measured one from the Crystallography Open Database"}, "ground_state": {"method": "r²SCAN+rVV10", "program": "dft", "energy_above_hull_meV_per_atom": 0, "magnetic_order": "none"}, "notes_on_the_results": {"notes": ["The conductivity would be 12% higher without four-phonon scattering, and 5% lower in the relaxation-time approximation.", "Our own correction for the longest sound waves, which phono3py's mesh samples poorly, gives 9% of the conductivity.", "Tunnelling isn't calculated again for the mean values without four-phonon scattering, with one isotope of each element and in grains, but is held at 0.08 W/(m K).", "By the fitted force constants, the lowest optical mode at Γ is 42 cm⁻¹, moving the atoms mostly along a, with 85% of its kinetic energy on Te (32% on Te3 and 26% on Te4) and 15% on Zr; and the lowest mode of the waves that double the cell, at the zone-boundary point q = (1, 0, 0) ≡ (0, 1, 0), is 22 cm⁻¹, moving the atoms mostly along a, with 75% of its kinetic energy on Te (21% on Te3 and 20% on Te2), 14% on Zr and 11% on Ge. Under 40 cm⁻¹ the fit can be off by tens of cm⁻¹, and can hide a weak instability.", "A separate calculation of its harmonic spectrum, by frozen waves, found no imaginary mode at its own wavevectors.", "The remaining notes are on the crystal's structure and ground state.", "In r²SCAN+rVV10, a gap as narrow as this crystal's is often half the real one, or less."]}, "run_times": {"this_property": ["Drawing of randomly displaced supercells: 2 s on 4 vCPUs (AMD EPYC).", "r²SCAN+rVV10 single point, 59 runs: from 9 s (48 atoms, 4 k-points) to 67 s (60 atoms, 2×2×2 k-mesh) on 16 vCPUs, summing to 20 min.", "r²SCAN+rVV10 single point, 51 runs: from 21 s (36 atoms, 2×2×2 k-mesh) to 2.4 min (36 atoms, 8 k-points) on 4 vCPUs, summing to 45 min.", "r²SCAN+rVV10 single point, 12 runs: from 3 s (60 atoms, 2×2×2 k-mesh) to 4 s (60 atoms, 12 k-points) on one H100 GPU, summing to 41 s.", "r²SCAN DFPT permittivity and Born charges with their ground state (12 atoms, 120 k-points, further k-points of its own for the field's response): 2.6 min on 16 vCPUs (AMD EPYC).", "phono3py and FourPhonon, phonon Boltzmann transport with three-phonon scattering and randomly sampled four-phonon processes, after a fit of force constants to given forces (12 atoms, 850 three-phonon q-points): 4.5 min on 16 vCPUs (Intel Xeon).", "Together these used 10 vCPU-hours and 41 s of an H100."]}}